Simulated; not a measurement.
{"formula": "Si3N4", "crystal": "β-Si3N4", "space_group": "P6_3/m", "property": "how much a point defect lowers the lattice thermal conductivity", "of": {"defect": "Ge on Si's site", "site": "6h (0.1754, 0.406, 0.25)", "charge": 0, "unpaired_electrons": 0, "guest's_distance_from_that_site_in_r²SCAN_Å": 0.03, "masses_amu": {"Ge": 72.6, "Si": 28.1}, "1e20_per_cm3_as_percent_of_the_atoms": 0.1}, "series": ["Defects on Si's site in β-Si3N4, at a charge of 0, as scatterers of heat", "Ge on Si's site in β-Si3N4, at each charge, as a scatterer of heat", "Ge on Si's site in different crystals, at a charge of 0, as a scatterer of heat"], "method": {"programs": "VASP 6.6.1 for the forces, phono3py 4.13 for three-phonon scattering and the Boltzmann equation, FourPhonon 1.3 for four-phonon scattering, and our own scripts for the sum over the three lowest branches, isotope scattering (by Tamura's formula), relaxations, force constants and T-matrix", "steps": ["The defect's spin and starting structure were taken from a separate search of ours in VASP, among several structures. By that search's energies in r²SCAN, set against HSE06's band edges, this is its stable charge for Fermi levels from 0 to 4.68 eV above the valence-band top, in a gap of 5.77 eV.", "It was relaxed in r²SCAN in supercells of 84 and 210 sites, and from r²SCAN's structure in HSE06 and in PBEsol in 84, each at that method's own lattice constants. Its distances and stretching constants are given for the large supercell in r²SCAN, and for the small one in the other two.", "In each of those, force constants were calculated for the guest and its first neighbours, and for any far-moved or spin-bearing atoms and their neighbours, by moves of ±0.02 Å, with symmetry used for equivalent atoms. In r²SCAN's small supercell that was done for the nearest 17 atoms, out to about the second neighbours, and every method takes the outer ones' part from there. HSE06 and PBEsol take the change from the small supercell to the large one from r²SCAN. Further out, to about 9 Å, the change in the force constants comes from the defect's strain and the pure crystal's third-order constants.", "Each phonon's rate of scattering is the T-matrix's, which holds to all orders for one defect in an endless crystal (after Mingo and others, 2010). It's averaged over the defect's orientations, multiplied by the concentration, and added to the phonon's other rates. A rate that is given for a frequency is a weighted mean over the phonons within about 12% of it, each scaled to it as the fourth power (or within about 20% and as the square, for the pure crystal's). So near a sharp resonance it can be far from the rate at that very frequency. Mass and bonds interfere, so their separate parts don't add up to the whole. A resonance here is a frequency at which one scattering channel's phase shift rises through an odd multiple of π/2, where that channel scatters as strongly as it can. It may be sharp or very broad, and is counted only if the shift goes on by at least 0.1π before it falls back. The shifts are found with the crystal's spectrum smoothed over about 0.2% of its highest frequency, so a resonance that needs a sharper feature of that spectrum, such as a flat band's edge, isn't counted. In 200 tests on coarser grids of frequencies and wavevectors, 96% gave the same result within 3%. In the others the lowest resonance moved by up to 60%, or was found on only one grid.", "The pure crystal was relaxed in each method, at 0 K and with no thermal expansion. HSE06's was relaxed in r²SCAN with the hybrid's change in the forces and stress added, as found in a supercell of 84 atoms.", "Its harmonic force constants come from moving each atom by ±0.02 Å, in r²SCAN in a supercell of 210 atoms. HSE06's and PBEsol's are those, plus the method's own difference from r²SCAN in 84 atoms. Each supercell has one k-point, away from Γ, and a cutoff of 420 eV. The dipoles' long-range part has VASP's Born charges in PBEsol, and the electronic permittivity in r²SCAN from our DFT code. It's multiplied by 1.01 in HSE06 and 0.93 in PBEsol, as fitted to their distant force constants.", "Its third- and fourth-order constants were fitted to the forces in small, randomly shaken supercells, in r²SCAN and in PBEsol. HSE06 has no fit of its own. It takes r²SCAN's, with the third order multiplied by 1.01, the ratio of the two methods' cubic forces in one shaken supercell.", "The conductivity is the lattice's alone, with three-phonon, four-phonon and natural isotope scattering, and is a mean over directions unless one is named. Relaxation times were summed over a mesh of 1,701 wavevectors, except in the three lowest branches, which our own script summed over 6,000 distinct ones that crowd towards Γ. There the three- and four-phonon rates are interpolated, with the three-phonon ones near Γ calculated on meshes two and four times as fine. For longer waves than were calculated, both are taken to fall as the square of the frequency. What the full solution of the Boltzmann equation adds to the relaxation times' result was taken from a mesh of 275 wavevectors, and the tunnelling between branches was added."], "known_error": "This method missed our pass mark against measurements at 300 K. For 11 impurities that give few free carriers, r²SCAN's added thermal resistivity is typically off by a factor of 1.6, either way, where the mark was 1.5. The worst three are off by 2.5 to 3, and the conductivity itself typically by 22%. Of 21 pairs of their samples that differ clearly, 15 are in the right order. A twelfth impurity gave no result. The change in the force constants is cut off beyond the nearest atoms, in every method alike. Against r²SCAN's own forces for a frozen sound wave, on ten dopants, that put the bonds' part of the scattering off by about 10% in the middle of the acoustic band, and by a typical factor of 1.5 (2.7 at worst) at the lowest frequencies tested, either way. Against published calculations of 12 defects, r²SCAN's added resistivity is within 40% for nine. For three shallow dopants it's about two to four times smaller than theirs, which we haven't explained."}, "results": {"r²SCAN": {"mean_conductivity_at_300_K_W_per_m_K": {"pure": 208, "1e17 per cm³": 208, "1e18 per cm³": 205, "1e19 per cm³": 182, "1e20 per cm³": 111, "1e21 per cm³": 48.1}, "defects_per_cm3_that_lower_it_by": {"a tenth": 7.6e+18, "half": 1.2e+20}, "with_1e20_defects_per_cm3": {"fall_at_300_K_percent": 47, "added_thermal_resistivity_at_300_K_m_K_per_kW": 4.2, "conductivity_at_300_K_with_part_of_the_scattering_W_per_m_K": {"the change of mass alone": 126, "the change of the bonds alone": 179}, "other_conductivities_W_per_m_K": {"across c, at 300 K": {"pure": 143, "with_defects": 85.6}, "along c, at 300 K": {"pure": 337, "with_defects": 161}, "at 200 K": {"pure": 395, "with_defects": 167}, "at 400 K": {"pure": 137, "with_defects": 84.2}, "at 600 K": {"pure": 80.8, "with_defects": 57.8}, "with boundaries that limit free paths to 20 nm, at 300 K": {"pure": 25.1, "with_defects": 19.1}, "with boundaries that limit free paths to 100 nm, at 300 K": {"pure": 66.8, "with_defects": 38.4}, "with boundaries that limit free paths to 1000 nm, at 300 K": {"pure": 143, "with_defects": 68.2}}, "below_which_half_of_the_heat_is_carried_by_relaxation_times_at_300_K": {"frequency_THz": {"pure": 5.0}, "free_path_nm": {"pure": 260}}, "mean_scattering_rates_of_phonons_at_300_K_per_ns": {"2 THz": {"by_the_defects": 0.5, "by_their_mass_alone": 0.37, "by_their_bonds_alone": 0.051, "in_the_pure_crystal": 5.8}, "3 THz": {"by_the_defects": 5.6, "by_their_mass_alone": 3.0, "by_their_bonds_alone": 0.74, "in_the_pure_crystal": 13}, "4 THz": {"by_the_defects": 18, "by_their_mass_alone": 9.1, "by_their_bonds_alone": 1.1, "in_the_pure_crystal": 17}, "6 THz": {"by_the_defects": 150, "by_their_mass_alone": 86, "by_their_bonds_alone": 5.7, "in_the_pure_crystal": 37}, "8 THz": {"by_the_defects": 100, "by_their_mass_alone": 76, "by_their_bonds_alone": 30, "in_the_pure_crystal": 52}, "12 THz": {"by_the_defects": 91, "by_their_mass_alone": 50, "by_their_bonds_alone": 52, "in_the_pure_crystal": 86}}}, "lowest_resonance": {"frequency_THz": 9.1}, "the_guest's_neighbours": [{"to": "4 N", "distance_Å": 1.83, "stretching_constant_eV_per_Å2": 17.0}], "Si's_neighbours_in_the_pure_crystal": [{"to": "4 N", "distance_Å": 1.73, "stretching_constant_eV_per_Å2": 15.8}], "principal_stiffnesses_against_moving_that_atom_alone_eV_per_Å2": {"Ge": [31.3, 34.4, 38.2], "Si in the pure crystal": [33.6, 36.5, 38.8]}}, "HSE06": {"mean_conductivity_at_300_K_W_per_m_K": {"pure": 207, "1e17 per cm³": 207, "1e18 per cm³": 204, "1e19 per cm³": 182, "1e20 per cm³": 111, "1e21 per cm³": 48.2}, "defects_per_cm3_that_lower_it_by": {"a tenth": 7.7e+18, "half": 1.2e+20}, "with_1e20_defects_per_cm3": {"fall_at_300_K_percent": 47, "added_thermal_resistivity_at_300_K_m_K_per_kW": 4.2, "conductivity_at_300_K_with_part_of_the_scattering_W_per_m_K": {"the change of mass alone": 126, "the change of the bonds alone": 180}, "other_conductivities_W_per_m_K": {"across c, at 300 K": {"pure": 143, "with_defects": 85.7}, "along c, at 300 K": {"pure": 336, "with_defects": 161}, "at 200 K": {"pure": 391, "with_defects": 166}, "at 400 K": {"pure": 137, "with_defects": 84.6}, "at 600 K": {"pure": 81.0, "with_defects": 58.2}, "with boundaries that limit free paths to 20 nm, at 300 K": {"pure": 25.3, "with_defects": 19.4}, "with boundaries that limit free paths to 100 nm, at 300 K": {"pure": 67.2, "with_defects": 38.9}, "with boundaries that limit free paths to 1000 nm, at 300 K": {"pure": 143, "with_defects": 68.8}}, "below_which_half_of_the_heat_is_carried_by_relaxation_times_at_300_K": {"frequency_THz": {"pure": 5.0}, "free_path_nm": {"pure": 260}}, "mean_scattering_rates_of_phonons_at_300_K_per_ns": {"2 THz": {"by_the_defects": 0.48, "by_their_mass_alone": 0.37, "by_their_bonds_alone": 0.045, "in_the_pure_crystal": 6.0}, "3 THz": {"by_the_defects": 5.4, "by_their_mass_alone": 3.0, "by_their_bonds_alone": 0.65, "in_the_pure_crystal": 13}, "4 THz": {"by_the_defects": 18, "by_their_mass_alone": 9.1, "by_their_bonds_alone": 0.99, "in_the_pure_crystal": 17}, "6 THz": {"by_the_defects": 150, "by_their_mass_alone": 85, "by_their_bonds_alone": 5.3, "in_the_pure_crystal": 37}, "8 THz": {"by_the_defects": 100, "by_their_mass_alone": 75, "by_their_bonds_alone": 28, "in_the_pure_crystal": 53}, "12 THz": {"by_the_defects": 89, "by_their_mass_alone": 50, "by_their_bonds_alone": 48, "in_the_pure_crystal": 86}}}, "lowest_resonance": "none up to 14 THz, below which over 90% of the pure crystal's heat is carried", "the_guest's_neighbours": [{"to": "4 N", "distance_Å": 1.83, "stretching_constant_eV_per_Å2": 17.1}], "Si's_neighbours_in_the_pure_crystal": [{"to": "4 N", "distance_Å": 1.73, "stretching_constant_eV_per_Å2": 16.1}], "principal_stiffnesses_against_moving_that_atom_alone_eV_per_Å2": {"Ge": [31.5, 34.7, 38.5], "Si in the pure crystal": [33.9, 37.0, 39.3]}}, "PBEsol": {"mean_conductivity_at_300_K_W_per_m_K": {"pure": 165, "1e17 per cm³": 164, "1e18 per cm³": 162, "1e19 per cm³": 146, "1e20 per cm³": 91.0, "1e21 per cm³": 39.6}, "defects_per_cm3_that_lower_it_by": {"a tenth": 8.5e+18, "half": 1.4e+20}, "with_1e20_defects_per_cm3": {"fall_at_300_K_percent": 45, "added_thermal_resistivity_at_300_K_m_K_per_kW": 4.9, "conductivity_at_300_K_with_part_of_the_scattering_W_per_m_K": {"the change of mass alone": 105, "the change of the bonds alone": 142}, "other_conductivities_W_per_m_K": {"across c, at 300 K": {"pure": 113, "with_defects": 69.9}, "along c, at 300 K": {"pure": 267, "with_defects": 133}, "at 200 K": {"pure": 306, "with_defects": 134}, "at 400 K": {"pure": 110, "with_defects": 69.7}, "at 600 K": {"pure": 65.5, "with_defects": 48.0}, "with boundaries that limit free paths to 20 nm, at 300 K": {"pure": 23.3, "with_defects": 17.9}, "with boundaries that limit free paths to 100 nm, at 300 K": {"pure": 59.0, "with_defects": 35.0}, "with boundaries that limit free paths to 1000 nm, at 300 K": {"pure": 118, "with_defects": 59.9}}, "below_which_half_of_the_heat_is_carried_by_relaxation_times_at_300_K": {"frequency_THz": {"pure": 4.9}, "free_path_nm": {"pure": 210}}, "mean_scattering_rates_of_phonons_at_300_K_per_ns": {"2 THz": {"by_the_defects": 0.65, "by_their_mass_alone": 0.46, "by_their_bonds_alone": 0.078, "in_the_pure_crystal": 7.8}, "3 THz": {"by_the_defects": 6.7, "by_their_mass_alone": 3.4, "by_their_bonds_alone": 0.88, "in_the_pure_crystal": 17}, "4 THz": {"by_the_defects": 23, "by_their_mass_alone": 10, "by_their_bonds_alone": 1.3, "in_the_pure_crystal": 21}, "6 THz": {"by_the_defects": 150, "by_their_mass_alone": 87, "by_their_bonds_alone": 8.6, "in_the_pure_crystal": 45}, "8 THz": {"by_the_defects": 94, "by_their_mass_alone": 63, "by_their_bonds_alone": 32, "in_the_pure_crystal": 66}, "12 THz": {"by_the_defects": 79, "by_their_mass_alone": 48, "by_their_bonds_alone": 41, "in_the_pure_crystal": 110}}}, "lowest_resonance": {"frequency_THz": 6.4}, "the_guest's_neighbours": [{"to": "4 N", "distance_Å": 1.84, "stretching_constant_eV_per_Å2": 16.3}], "Si's_neighbours_in_the_pure_crystal": [{"to": "4 N", "distance_Å": 1.74, "stretching_constant_eV_per_Å2": 15.6}], "principal_stiffnesses_against_moving_that_atom_alone_eV_per_Å2": {"Ge": [28.9, 32.6, 36.1], "Si in the pure crystal": [31.8, 35.1, 37.2]}}}, "agreement": "At 300 K, 1e20 of these defects per cm³ lower the mean conductivity by 47% in r²SCAN, 47% in HSE06 and 45% in PBEsol. So the methods agree closely on the added resistivity, whose largest value is 1.17 times the smallest. Beside that of the Si that it replaces, the guest's mean stiffness is 5% lower in r²SCAN, 5% lower in HSE06 and 6% lower in PBEsol. In every method the change of mass alone scatters more than that of the bonds. The lowest resonance is at 9.1 THz in r²SCAN and 6.4 THz in PBEsol, but HSE06 has none in the range that was searched.", "structure": {"host": {"cell_in_Å": {"r²SCAN": {"a": 7.605, "c": 2.906}, "HSE06": {"a": 7.598, "c": 2.902}, "PBEsol": {"a": 7.626, "c": 2.911}}, "sites_in_r²SCAN": [["Si", "6h", 0.1754, 0.406, 0.25], ["N", "2c", 0.3333, 0.6667, 0.25], ["N", "6h", 0.3303, 0.299, 0.25]], "starting_structure": "a measured one from the Crystallography Open Database"}, "the_guest's_place_in_r²SCAN_as_fractions_of_the_cell": [0.173, 0.407, 0.25], "nearby_atoms_in_r²SCAN_in_Å_from_the_guest_with_x_along_a_and_y_in_the_plane_of_a_and_b": [["Ge", 0.0, 0.0, 0.0], ["N", 0.24, 1.81, 0.0], ["N", 1.68, -0.74, 0.0], ["N", -0.83, -0.54, 1.54], ["N", -0.83, -0.53, -1.54], ["Si", 0.02, -0.01, -2.94], ["Si", 0.02, -0.01, 2.94], ["Si", -1.17, 2.78, 0.0], ["Si", 1.85, 2.42, 0.0], ["N", -2.54, 1.72, 0.0], ["Si", -2.22, -1.54, 1.47], ["Si", -2.22, -1.54, -1.47], ["Si", 2.47, -1.17, 1.46], ["Si", 2.47, -1.17, -1.46], ["N", -2.17, -2.47, 0.0], ["N", 0.23, 1.71, -2.9], ["N", 0.23, 1.71, 2.9]]}, "notes": {"on all the methods": ["These values are for this defect alone, spread at random, with no clusters or precipitates. The higher concentrations may be far more than the crystal can dissolve.", "Spin–orbit coupling is left out.", "In r²SCAN, the added resistivity at 1e20 per cm³ changes by 1% without the finest mesh of wavevectors, by relaxation times, and by 0.17% if the second neighbours' own force constants come from the strain alone.", "Our conductivity of pure β-Si3N4 is about twice the measured one in r²SCAN and HSE06, and 1.5 times in PBEsol. Li and others (1999) found 69 W/(m K) across c and 180 along it, in single grains of a ceramic, and Tatsumi, Togo and Tanaka (arXiv:1612.08480), who quote that, calculated nearly the same. We haven't explained the gap, though fresh force constants in PBEsol gave our own value again within 5%. So our conductivities, and the shares by which defects lower them, may be much too high.", "The pure crystal's own force constants and scattering rates were calculated once beforehand, in 600 core-hours, which the runs below leave out."]}, "run_times": ["r²SCAN relaxation in VASP (84 atoms): 221 s on 16 vCPUs (Intel Xeon).", "r²SCAN force constants in VASP, 2 runs (84 atoms): 1,114 to 1,513 s each on 16 vCPUs (AMD EPYC).", "the change in the force constants, and the supercell's stability, 4 runs: 1 to 3 s each on 4 vCPUs (AMD EPYC, Intel Xeon).", "r²SCAN relaxation in VASP (210 atoms): 507 s on 32 vCPUs (Intel Xeon).", "r²SCAN force constants in VASP, 4 runs (210 atoms): 839 to 2,157 s each on 32 vCPUs (AMD EPYC, Intel Xeon).", "the T-matrix, and the Boltzmann equation in phono3py, 3 runs: 188 to 199 s each on 16 vCPUs (AMD EPYC).", "the scattering's phase shifts, for any resonances, 3 runs: 69 to 94 s each on 16 vCPUs (Intel Xeon).", "HSE06 relaxation in VASP (84 atoms): 338 s on 16 vCPUs (AMD EPYC).", "HSE06 force constants in VASP, 2 runs (84 atoms): 1,341 to 1,681 s each on 16 vCPUs (AMD EPYC).", "PBEsol relaxation in VASP (84 atoms): 106 s on 16 vCPUs (AMD EPYC).", "PBEsol force constants in VASP (84 atoms): 552 s on 16 vCPUs (AMD EPYC)."]}